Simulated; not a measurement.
{"formula": "MnPSe3", "space_group": "R-3", "property": "the gap and the moments in a hybrid functional", "method": {"name": "a hybrid functional, starting from the crystal as relaxed in r²SCAN+rVV10", "program": "dft", "settings": {"hybrid": "r2SCANh"}, "run_in": "r²SCANh", "as_run": ["The DFT code calculated the crystal as relaxed in r²SCAN+rVV10, with no atom moved and in its magnetic order, in r²SCANh, which has 10% exact exchange at every range, with the rest of exchange and correlation from r²SCAN."], "in_general": "Bands and any moments are made self-consistent in the hybrid from the ground state's magnetic order, with atoms held and without spin–orbit coupling. The less a crystal screens, the more exact exchange it needs. In our tests against 125 nonmagnetic solids' measured gaps, HSE06 was mostly nearer where PBE0 gave under 5 eV, which averaged 0.5 too wide. PBE0 was nearer above. Beyond 6.5 eV both fell short. The DFT code gives the levels and the moments, and our own scripts find the band edges among them."}, "notes": ["The DFT code calculated the crystal as relaxed in r²SCAN+rVV10, with no atom moved and in its magnetic order, in r²SCANh, which has 10% exact exchange at every range, with the rest of exchange and correlation from r²SCAN."], "values": {"band_gap_by_r²SCANh_in_eV": 2.37}, "structure": {"cell": {"a": 6.354, "c": 20.072}, "sites": [["Mn", "6c", 0, 0, 0.1675], ["P", "6c", 0, 0, 0.4446], ["Se", "18f", -0.0009, 0.3351, 0.2512]], "relaxed_in": "r²SCAN+rVV10", "starting_structure": "a calculated one from the Materials Project"}, "notes_on_the_results": {"notes": ["Band gap (r²SCANh): 2.37 eV, indirect, from a point near k = (0.31, −0.16, 0.21) to a point near k = (0.33, 0.33, 0.1). The least direct gap is 2.40 eV, at a point near k = (0.65, −0.32, 0.59). r²SCAN+rVV10's own gap is 1.58 eV, and its least direct gap is 1.65 eV. Here k is in the reciprocal axes of the conventional cell.", "Moments in r²SCANh: Mn 4.46 (4.38 before) μB, with a net moment of 0.00 μB per formula unit."]}, "run_times": {"this_calculation": ["r²SCANh single point with band energies (10 atoms, 36 k-points, bands at 5 k-points, spin-polarised): 55 s on 16 vCPUs (AMD EPYC)."]}}